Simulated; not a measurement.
{"title": "GeH₄(g) → GeH₃* + H*, at the two atoms of one dimer (bare Si and bare Si) on Si(001)-2×1", "sort": "dissociative adsorption", "process": "epitaxy on Si from the vapour, or its doping, pretreatment or contamination", "equation": "GeH₄(g) → GeH₃* + H*", "surface": "Si(001)-2×1: rows of dimers, eight to a cell. It is clean. The site is the two atoms of one dimer (Si and Si), which are bare. In the equation, * marks a group on the surface.", "molecules": ["germane"], "series": [{"series": "dissociative adsorption, as the reaction changes (crystal: Si; face: (001)-2×1; cover of the other sites: none; at the two atoms of one dimer (bare Si and bare Si))", "what_changes": "the reaction", "here": "GeH₄(g) → GeH₃* + H*"}, {"series": "dissociative adsorption, as the crystal changes (reaction: GeH₄(g) → GeH₃* + H*; face: (001)-2×1; cover of the other sites: none; site: the two atoms of one dimer)", "what_changes": "the crystal", "here": "Si, at the two atoms of one dimer (bare Si and bare Si)"}, {"series": "dissociative adsorption, as the crystal changes (reaction: GeH₄(g) → GeH₃* + H*; face: (001)-2×1; cover of the other sites: none; strain: that of growth on Si; at the two atoms of one dimer (bare Si and bare Si))", "what_changes": "the crystal", "here": "Si"}, {"series": "dissociative adsorption, as the face changes (reaction: GeH₄(g) → GeH₃* + H*; crystal: Si; cover of the other sites: none)", "what_changes": "the face", "here": "(001)-2×1, at the two atoms of one dimer (bare Si and bare Si)"}, {"series": "dissociative adsorption, as the cover of the other sites changes (reaction: GeH₄(g) → GeH₃* + H*; crystal: Si; face: (001)-2×1; at the two atoms of one dimer (bare Si and bare Si))", "what_changes": "the cover of the other sites", "here": "none"}, {"series": "dissociative adsorption, as the site changes (reaction: GeH₄(g) → GeH₃* + H*; crystal: Si; face: (001)-2×1; cover of the other sites: none)", "what_changes": "the site", "here": "at the two atoms of one dimer (bare Si and bare Si)"}, {"series": "dissociative adsorption, as the site's atoms change (reaction: GeH₄(g) → GeH₃* + H*; crystal: Si; face: (001)-2×1; cover of the other sites: none; site: the two atoms of one dimer)", "what_changes": "the site's atoms", "here": "at the two atoms of one dimer (bare Si and bare Si)"}, {"series": "dissociative adsorption, as the strain changes (reaction: GeH₄(g) → GeH₃* + H*; crystal: Si; face: (001)-2×1; cover of the other sites: none; at the two atoms of one dimer (bare Si and bare Si))", "what_changes": "the strain", "here": "none"}, {"series": "dissociative adsorption, as the top layers change (reaction: GeH₄(g) → GeH₃* + H*; crystal: Si; face: (001)-2×1; cover of the other sites: none; site: the two atoms of one dimer)", "what_changes": "the top layers", "here": "the crystal's own, at the two atoms of one dimer (bare Si and bare Si)"}, {"series": "dissociative adsorption, as a guest atom changes (reaction: GeH₄(g) → GeH₃* + H*; crystal: Si; face: (001)-2×1; cover of the other sites: none; at the two atoms of one dimer (bare Si and bare Si))", "what_changes": "a guest atom", "here": "none"}], "method": {"slab": "The slab has 7 atomic layers, and was built at the bulk's r²SCAN+rVV10 lattice constants. Its lowest two layers are held, as is the underside's ending of H. The top's reconstruction and cover were chosen, and weren't tested against others. For this record DFT relaxed all but the 64 held atoms of the slab's 144 (Si₁₁₂H₃₂), in a periodic cell of 15.37 by 15.37 Å at 90° (2.36 nm²) that is 25 Å high.", "dft": "Plane-wave PAW DFT in our DFT code, with a cutoff of 510 eV (around which the plane waves fade out), the single k-point (0.25, 0.25), Gaussian smearing of 0.02 eV and a dipole correction. Each gas is one molecule in a box, at the same cutoff. Structures were converged on r²SCAN+rVV10's own forces, to 0.03 eV/Å unless a doubt says otherwise, by our optimiser, in which a learned potential only chooses the next point. Each energy is then a single point with a search for lower electronic states, magnetic ones included. The values in HSE06-D3(BJ), rev-vdW-DF2 and RPBE are such single points on r²SCAN+rVV10's structures, and not those methods' own minima or saddles. RPBE has no dispersion term, so can put a state that dispersion binds, as it does a large adsorbed molecule, far too high.", "search": "Paths were searched with the potential PET-MAD (PET-MAD-S 1.6, learned from r²SCAN without spin), with D3(BJ) added. From 2 choices of reacting atoms it relaxed 203 poses with the bonds half made, tried to climb from 17 of them to saddles, and drove the bonds from 20 other starts, and found 15 paths, repeats included. Some of those tries were on this slab with its other bare atoms of group IV capped by H, since the potential can let them catch the fragments. A saddle from there was only a first guess on the bare slab. 3 of the lowest paths were then tried in DFT. The record gives one that runs downhill from the gas if there is one, and otherwise the lowest, preferring those without side reactions. Each saddle has a negative curvature in DFT, and was followed down on both sides. A lower path, or another reaction altogether, may exist. Any barrier between the gas and the path's start wasn't searched for in DFT.", "zero_point_terms": "They are harmonic, from the vibrations of 11 atoms at and around the reacting bonds, with all the others held. Each is for r²SCAN+rVV10's own states, and needn't suit a method whose value is between others.", "warnings": "The optimiser's points go through the program's interface for dynamics, which can warn of a trajectory's energy whenever the search jumps to an unrelated structure. A real change of electronic state at a given structure shows against its single point, and is then listed as a doubt."}, "known_errors": ["This sort of step missed our check against measurements. Against 3 measured activation energies of hydrides' and HCl's sticking on Si(001) and Ge(001), with zero-point terms added and the lowest of our mechanisms for each, r²SCAN+rVV10 was off by 0.33 eV on average (98% of their mean size), and too low in each. On the same structures the error was 0.26 eV (77%) in HSE06-D3(BJ), 0.21 eV (62%) in rev-vdW-DF2, 0.19 eV (57%) in RPBE. An apparent activation energy of sticking is only a rough measure of the saddle's energy from the gas.", "In 94 random steps of this kind, a second search with two to four times the tries found a path more than 0.1 eV lower, or one with no barrier, in 6, where barriers averaged 1.0 eV. Six slower ones hadn't ended, and neither search can find a mechanism that wasn't among its routes.", "On our structures, mostly of non-metals, VASP's single points repeated 133 of r²SCAN+rVV10's barriers to 0.008 eV on average (1% of their mean size), and 159 reaction energies to 0.012 eV (1%). A finer k-mesh moved such values by under 0.01 eV on average (under 1%), and by 0.17 eV at most.", "Energies are electronic ones, extrapolated to no smearing, with no zero-point, thermal or entropy terms and no spin–orbit coupling. They hold for this slab and coverage, and the slab's size wasn't varied for this case."], "reacting_bonds": {"site_and_mechanism": "GeH₃ goes to a surface Si atom and H to the other", "bonds_to_form": ["Ge145–Si11", "H146–Si12"], "bonds_to_break": ["Ge145–H146"]}, "outcome": "One saddle was found on the path.", "values": [{"quantity": "barrier", "definition": "The energy of the saddle less that of the path's start.", "eV": {"r²SCAN+rVV10": 0.32, "HSE06-D3(BJ)": 0.33, "rev-vdW-DF2": 0.34, "RPBE": 0.34}, "agreement": "The slab's 3 methods with dispersion span 0.02 eV, or 6% of r²SCAN+rVV10's value.", "zero_point_term_to_add_eV": {"r²SCAN+rVV10": -0.02}}, {"quantity": "saddle's energy from the gas", "definition": "The energy of the saddle less that of the reactants apart. It's negative where the saddle lies below the gas's level.", "eV": {"r²SCAN+rVV10": -0.13, "HSE06-D3(BJ)": -0.21, "rev-vdW-DF2": -0.06, "RPBE": 0.3}, "agreement": "The slab's 3 methods with dispersion agree on the sign, and span 0.15 eV, or 115% of r²SCAN+rVV10's value. RPBE, without dispersion, has the opposite sign to r²SCAN+rVV10.", "zero_point_term_to_add_eV": {"r²SCAN+rVV10": 0.0}}, {"quantity": "reverse barrier", "definition": "The energy of the saddle less that of the path's end.", "eV": {"r²SCAN+rVV10": 2.23, "HSE06-D3(BJ)": 2.2, "rev-vdW-DF2": 2.08, "RPBE": 2.07}, "agreement": "The slab's 3 methods with dispersion span 0.15 eV, or 7% of r²SCAN+rVV10's value.", "zero_point_term_to_add_eV": {"r²SCAN+rVV10": -0.05}}, {"quantity": "adsorption energy", "definition": "The energy of the path's start less that of the reactants apart. It's negative where the gas binds, before it reacts. Only places near the reacting sites were searched.", "eV": {"r²SCAN+rVV10": -0.45, "HSE06-D3(BJ)": -0.54, "rev-vdW-DF2": -0.4, "RPBE": -0.04}, "agreement": "The slab's 3 methods with dispersion agree on the sign, and span 0.14 eV, or 31% of r²SCAN+rVV10's value. RPBE, without dispersion, has the same sign as r²SCAN+rVV10.", "zero_point_term_to_add_eV": {"r²SCAN+rVV10": 0.03}}, {"quantity": "reaction energy", "definition": "The energy of the path's end less that of the reactants apart. It's negative where the step releases energy. The product is the minimum in which this path ends, and may not be the lowest.", "eV": {"r²SCAN+rVV10": -2.36, "HSE06-D3(BJ)": -2.41, "rev-vdW-DF2": -2.13, "RPBE": -1.77}, "agreement": "The slab's 3 methods with dispersion agree on the sign, and span 0.28 eV, or 12% of r²SCAN+rVV10's value. RPBE, without dispersion, has the same sign as r²SCAN+rVV10.", "zero_point_term_to_add_eV": {"r²SCAN+rVV10": 0.05}}], "rate_constants": {"about": "log₁₀ of rates in s⁻¹ over one saddle at one site, by harmonic transition-state theory. Each takes its method's energies, and r²SCAN+rVV10's quantum vibrations of the atoms that the zero-point terms cover, with those under 50 cm⁻¹ raised to that. The spread is that of the methods with dispersion. It isn't the whole error, since tunnelling, other paths, anharmonic motion and the other atoms' entropy are left out. None is given where a barrier is too low for the theory, or from a molecule that the method binds by under 3kT. They haven't been checked against measurements, and aren't rates of growth or etching.", "tables": [{"of": "From the gas over the saddle. It's for a free site and an ideal gas at 1 Torr, and holds while adsorbed molecules mostly desorb again. None is given where they would mostly fill the site.", "rates": [{"celsius": 400, "log10_per_second": {"r²SCAN+rVV10": 3.4, "HSE06-D3(BJ)": 3.9, "rev-vdW-DF2": 2.8, "RPBE": 0.1}, "spread_in_decades": 1.1}, {"celsius": 600, "log10_per_second": {"r²SCAN+rVV10": 3.3, "HSE06-D3(BJ)": 3.7, "rev-vdW-DF2": 2.9, "RPBE": 0.8}, "spread_in_decades": 0.8}, {"celsius": 800, "log10_per_second": {"r²SCAN+rVV10": 3.3, "HSE06-D3(BJ)": 3.7, "rev-vdW-DF2": 2.9, "RPBE": 1.3}, "spread_in_decades": 0.8}, {"celsius": 1000, "log10_per_second": {"r²SCAN+rVV10": 3.3, "HSE06-D3(BJ)": 3.6, "rev-vdW-DF2": 3.0, "RPBE": 1.6}, "spread_in_decades": 0.6}]}, {"of": "From the path's start over the saddle. The molecule can desorb instead, so this doesn't rank gases by how readily they react.", "rates": [{"celsius": 400, "log10_per_second": {"r²SCAN+rVV10": 9.9, "HSE06-D3(BJ)": 9.8, "rev-vdW-DF2": 9.7, "RPBE": null}, "spread_in_decades": 0.2}, {"celsius": 600, "log10_per_second": {"r²SCAN+rVV10": 10.4, "HSE06-D3(BJ)": 10.3, "rev-vdW-DF2": 10.2, "RPBE": null}, "spread_in_decades": 0.2}, {"celsius": 800, "log10_per_second": {"r²SCAN+rVV10": 10.7, "HSE06-D3(BJ)": 10.6, "rev-vdW-DF2": 10.6, "RPBE": null}, "spread_in_decades": 0.1}, {"celsius": 1000, "log10_per_second": {"r²SCAN+rVV10": 10.9, "HSE06-D3(BJ)": 10.9, "rev-vdW-DF2": 10.8, "RPBE": null}, "spread_in_decades": 0.1}]}, {"of": "Backwards from the path's end over the saddle.", "rates": [{"celsius": 400, "log10_per_second": {"r²SCAN+rVV10": -3.9, "HSE06-D3(BJ)": -3.7, "rev-vdW-DF2": -2.7, "RPBE": -2.7}, "spread_in_decades": 1.2}, {"celsius": 600, "log10_per_second": {"r²SCAN+rVV10": -0.1, "HSE06-D3(BJ)": 0.1, "rev-vdW-DF2": 0.8, "RPBE": 0.8}, "spread_in_decades": 0.9}, {"celsius": 800, "log10_per_second": {"r²SCAN+rVV10": 2.3, "HSE06-D3(BJ)": 2.4, "rev-vdW-DF2": 3.0, "RPBE": 3.0}, "spread_in_decades": 0.7}, {"celsius": 1000, "log10_per_second": {"r²SCAN+rVV10": 3.9, "HSE06-D3(BJ)": 4.0, "rev-vdW-DF2": 4.5, "RPBE": 4.5}, "spread_in_decades": 0.6}]}]}, "notes": ["HSE06-D3(BJ)'s values are less sure, since the program warned of the surface before the step, the path's start, the saddle and the path's end (dispersion reference change)."], "states": {"about": "All of these are r²SCAN+rVV10's, unless a key names another method. An atom's number is its place in the cell, and a bonded neighbour is any atom within about 1.3 times the sum of the covalent radii, which at a saddle can be a mere contact. Energies count from the surface before the step, with any arriving gas far away. An imaginary wavenumber is from DFT's curvature along a direction that the optimiser's model gave, so its size is a lower limit. Stiff vibrations are the harmonic ones above 1300 cm⁻¹, of the atoms around the reacting bonds alone. Bader's charges are left out where their basins were doubtful, and on a slab with covalent bonds between like atoms, where their signs can mislead. Löwdin's are on another scale, and are too positive by the electrons that their orbitals miss, as their mean shows. A slab's gap and edges are those of the whole thin slab at its k-points, surface states and underside included, so they aren't the material's own. Those points omit Γ, so they can overstate even the slab's gap, and serve only to compare states. Where a molecule has no bound empty level, its LUMO is a state of its box. The dipole is the whole cell's, and is positive where its positive end is on top.", "in_order": [{"state": "the surface before the step", "is": "a minimum", "bonded_neighbours_Å": {"Si11": "Si12 2.34, Si23 2.39, Si27 2.39", "Si12": "Si24 2.33, Si28 2.33, Si11 2.34"}, "loewdin_charges_e": {"Si11": -0.12, "Si12": 0.24, "mean of all atoms": 0.04}, "gap_eV": {"r²SCAN+rVV10": 0.58, "HSE06-D3(BJ)": 0.96}, "band_edges_from_the_vacuum_eV": {"r²SCAN+rVV10": {"highest_filled": -5.34, "lowest_empty": -4.76}, "HSE06-D3(BJ)": {"highest_filled": -5.51, "lowest_empty": -4.55}}, "dipole_e_Å": -0.33}, {"state": "the arriving gas", "is": "a molecule of GeH₄", "lengths_Å": {"Ge145–H146": 1.52}, "stiff_vibrations_per_cm": [2165, 2175, 2176, 2176], "bonded_neighbours_Å": {"Ge145": "H146 1.52, H149 1.52, H148 1.52, H147 1.52", "H146": "Ge145 1.52"}, "loewdin_charges_e": {"Ge145": 0.39, "H146": -0.04, "mean of all atoms": 0.04}, "homo_lumo_gap_eV": {"r²SCAN+rVV10": 8.5, "HSE06-D3(BJ)": 8.66}}, {"state": "the path's start", "is": "a minimum", "energy_eV": -0.45, "lengths_Å": {"Ge145–Si11": 3.8, "H146–Si12": 1.78, "Ge145–H146": 1.61}, "stiff_vibrations_per_cm": [1756, 2161, 2208, 2224], "bonded_neighbours_Å": {"Si11": "Si27 2.39, Si23 2.39, Si12 2.40", "Si12": "H146 1.78, Si24 2.35, Si28 2.35, Si11 2.40", "Ge145": "H148 1.51, H147 1.51, H149 1.52, H146 1.61", "H146": "Ge145 1.61, Si12 1.78"}, "loewdin_charges_e": {"Si11": -0.19, "Si12": 0.24, "Ge145": 0.52, "H146": -0.07, "mean of all atoms": 0.04}, "gap_eV": {"r²SCAN+rVV10": 0.61, "HSE06-D3(BJ)": 0.99}, "dipole_e_Å": 0.14}, {"state": "the saddle", "is": "a saddle", "energy_eV": -0.13, "lengths_Å": {"Ge145–Si11": 2.97, "H146–Si12": 1.59, "Ge145–H146": 1.82}, "angles_deg": {"H146–Ge145–Si11": 75, "Ge145–H146–Si12": 121}, "imaginary_wavenumber_per_cm": 202, "stiff_vibrations_per_cm": [1698, 2080, 2147, 2191], "bonded_neighbours_Å": {"Si11": "Si23 2.37, Si27 2.37, Si12 2.40, Ge145 2.97", "Si12": "H146 1.59, Si24 2.36, Si28 2.36, Si11 2.40, Ge145 2.98", "Ge145": "H147 1.52, H148 1.52, H149 1.54, H146 1.82, Si11 2.97, Si12 2.98", "H146": "Si12 1.59, Ge145 1.82"}, "loewdin_charges_e": {"Si11": -0.17, "Si12": 0.21, "Ge145": 0.5, "H146": -0.05, "mean of all atoms": 0.04}, "gap_eV": {"r²SCAN+rVV10": 0.61, "HSE06-D3(BJ)": 0.99}, "dipole_e_Å": 0.05}, {"state": "the path's end", "is": "a minimum", "energy_eV": -2.36, "lengths_Å": {"Ge145–Si11": 2.38, "H146–Si12": 1.49, "Ge145–H146": 3.93}, "stiff_vibrations_per_cm": [2117, 2131, 2143, 2157], "bonded_neighbours_Å": {"Si11": "Si23 2.36, Si27 2.36, Si12 2.41, Ge145 2.38", "Si12": "H146 1.49, Si24 2.36, Si28 2.36, Si11 2.41", "Ge145": "H149 1.52, H147 1.53, H148 1.53, Si11 2.38", "H146": "Si12 1.49"}, "loewdin_charges_e": {"Si11": 0.05, "Si12": 0.16, "Ge145": 0.26, "H146": -0.04, "mean of all atoms": 0.04}, "gap_eV": {"r²SCAN+rVV10": 0.64, "HSE06-D3(BJ)": 1.02}, "dipole_e_Å": -0.23}]}, "structures": {"about": "Positions in Å of the reacting groups and the atoms that hold them, with the vacuum along +z. The slab is periodic in its plane, so two bonded atoms may be printed a cell apart. The minima and saddles are r²SCAN+rVV10's.", "the path's start": "Si11 8.30 7.69 15.30; Si12 10.62 7.69 14.68; Si23 7.80 5.89 13.81; Si24 11.41 5.67 13.77; Si27 7.80 9.49 13.81; Si28 11.41 9.71 13.77; Ge145 11.20 7.70 17.76; H146 11.55 7.68 16.19; H147 10.42 8.97 17.99; H148 10.42 6.43 18.01; H149 12.59 7.70 18.39", "the saddle": "Si11 8.36 7.69 15.18; Si12 10.71 7.69 14.75; Si23 7.79 5.84 13.79; Si24 11.42 5.66 13.77; Si27 7.79 9.53 13.79; Si28 11.42 9.71 13.77; Ge145 10.01 7.68 17.64; H146 11.21 7.69 16.26; H147 9.29 8.98 17.93; H148 9.29 6.37 17.92; H149 11.34 7.67 18.41", "the path's end": "Si11 8.46 7.69 15.02; Si12 10.87 7.69 14.98; Si23 7.80 5.81 13.75; Si24 11.41 5.72 13.80; Si27 7.80 9.57 13.75; Si28 11.41 9.66 13.80; Ge145 7.52 7.68 17.20; H146 11.36 7.69 16.39; H147 6.66 8.93 17.41; H148 6.63 6.45 17.38; H149 8.62 7.66 18.26"}, "run_times": ["relaxations with the learned potential PET-MAD and D3(BJ) (144 atoms): 34 s on 8 vCPUs (AMD EPYC).", "r²SCAN+rVV10 relaxation in our DFT code, with the learned potential PET-MAD choosing the steps, 3 runs (144 to 149 atoms): 44 to 82 s each on 16 vCPUs (AMD EPYC).", "r²SCAN+rVV10 single point in our DFT code, with a search for lower electronic states, 6 runs (144 to 149 atoms): 110 to 219 s each on 16 vCPUs (AMD EPYC).", "search for the step's paths with the learned potential PET-MAD and D3(BJ), 2 runs (149 to 163 atoms): 1,679 to 2,850 s each on 16 vCPUs (AMD EPYC, Intel Xeon).", "r²SCAN+rVV10 relaxation of a molecule in our DFT code, with the learned potential PET-MAD choosing the steps (5 atoms): 18 s on 8 vCPUs (AMD EPYC).", "r²SCAN+rVV10 single point of a molecule in our DFT code, with a search for lower electronic states (5 atoms): 19 s on 8 vCPUs (AMD EPYC).", "r²SCAN+rVV10 search for saddles and their ends in our DFT code, with the learned potential PET-MAD choosing the steps (149 atoms): 1,156 s on 16 vCPUs (AMD EPYC).", "rev-vdW-DF2 single point of a molecule in our DFT code, with a search for lower electronic states (5 atoms): 11 s on 8 vCPUs (AMD EPYC).", "RPBE single point of a molecule in our DFT code, with a search for lower electronic states (5 atoms): 6 s on 8 vCPUs (AMD EPYC).", "HSE06-D3(BJ) single point of a molecule in our DFT code, with a search for lower electronic states (5 atoms): 16 s on 8 vCPUs (AMD EPYC).", "rev-vdW-DF2 single point in our DFT code, with a search for lower electronic states (144 atoms): 54 s on 16 vCPUs (AMD EPYC).", "RPBE single point in our DFT code, with a search for lower electronic states (144 atoms): 43 s on 16 vCPUs (AMD EPYC).", "HSE06-D3(BJ) single point in our DFT code, with a search for lower electronic states (144 atoms): 22 s on one H200.", "rev-vdW-DF2 single points on 3 structures in our DFT code, with a search for lower electronic states (149 atoms): 397 s on 16 vCPUs (AMD EPYC).", "RPBE single points on 3 structures in our DFT code, with a search for lower electronic states (149 atoms): 186 s on 16 vCPUs (AMD EPYC).", "HSE06-D3(BJ) single points on 3 structures in our DFT code, with a search for lower electronic states (149 atoms): 68 s on one H100.", "r²SCAN+rVV10 force constants by finite differences in our DFT code, 4 runs (144 to 149 atoms): 332 to 1,214 s each on 16 vCPUs (AMD EPYC, Intel Xeon).", "r²SCAN+rVV10 force constants by finite differences in our DFT code (5 atoms): 53 s on 8 vCPUs (AMD EPYC)."]}